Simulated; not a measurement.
{"formula": "K2RaAm2O7", "space_group": "I4/mmm", "property": "magnetic ground state among collinear orders", "method": {"name": "r²SCAN", "program": "dft", "known_error": "On compounds of Ce, Yb and the actinides in our tests, it told rightly whether a magnet has a net moment or is an antiferromagnet in 29 of 41, and gave moments to 30 of 43 that have no magnetic order."}, "notes": ["The moments are spins alone, and a site's is that within a sphere whose radius is about 0.4 of its atom's shortest bond.", "A label such as O2 counts that element's sites, in the structure's order.", "The values with spin–orbit coupling rest on a further run, with no atom moved and the spins started along c. All the others leave it out.", "Nearly all the compounds of Am and Ra from which the hull is built are copies of like elements' compounds, so a missing competing phase is likelier than usual.", "A partly filled 5f shell has several states in r²SCAN, and a calculation can end in one that is up to 0.1 eV per atom above the lowest, with another gap and another ranking of the magnetic orders. In our tests against measurement, r²SCAN bound trivalent americium too weakly, by about 0.8 eV for each Am atom, and tetravalent by 0.4. So it can make americium divalent where it really isn't.", "The moments on americium are the spins alone, without the orbital moment, which opposes the spin and is usually as large or larger. The real moments on americium, and their order, may be quite different, or they may vanish.", "The fillings of the 5f orbitals in these states weren't compared, so some of the difference between them may not be a coupling of the spins.", "r²SCAN puts the filled 5f levels of americium too high and the empty ones too low, so the real gap may be much wider than r²SCAN's, as it was by 1.5 to 2 eV in our tests of three dioxides.", "With spin–orbit coupling a gap in r²SCAN is usually too narrow, so it needn't be nearer the real one than the gap without."], "caution": "Some of these results are doubtful; see the notes after them.", "structure": {"cell": {"a": 4.337, "c": 21.927}, "sites": [["K", "4e", 0, 0, 0.1908], ["Ra", "2a", 0, 0, 0], ["Am", "4e", 0, 0, 0.4003], ["O", "2b", 0, 0, 0.5], ["O", "4e", 0, 0, 0.3114], ["O", "8g", 0, 0.5, 0.0936]], "relaxed_in": "r²SCAN", "starting_structure": "a guess, made by putting other elements into another crystal's structure, with its cell estimated from like compounds, by learned potentials and a fit to DFT's volumes"}, "values": {"magnetic_order": "antiferromagnetic", "kind_of_order_is_decided_in_this_method": true, "net_moment_μB_per_formula_unit": 0.0, "site_moments_μB": {"Am": [3.79, -3.79], "O2": [0.16, -0.16]}, "with_spin_orbit": {"sizes_of_spin_moments_μB": {"Am": 3.57, "O": {"from": 0.0, "to": 0.15}}}, "without_it_on_the_same_k_points": {"sizes_of_spin_moments_μB": {"Am": 3.79, "O": {"from": 0.0, "to": 0.16}}}, "list_of_orders": [{"order": "the ground state's order (spins opposed in all of the Am–Am pairs at 4.34 Å, all at 4.38 Å and half at 7.26 Å)", "energy_meV_per_magnetic_atom": -57}, {"order": "spins opposed in half of the Am–Am pairs at 4.34 Å, all at 4.38 Å and half at 7.26 Å", "energy_meV_per_magnetic_atom": -49}, {"order": "spins opposed in none of the Am–Am pairs at 4.34 Å, all at 4.38 Å and none at 7.26 Å", "energy_meV_per_magnetic_atom": -37}, {"order": "spins opposed in none of the Am–Am pairs at 4.34 Å, all at 4.38 Å and all at 7.26 Å", "energy_meV_per_magnetic_atom": -37}, {"order": "parallel spins", "energy_meV_per_magnetic_atom": 0}]}, "ground_state": {"method": "r²SCAN", "program": "dft", "energy_above_hull_meV_per_atom": 0}, "notes_on_the_results": {"notes": ["By their coarse meshes of k-points, the list's energies can be several meV off.", "Spins are opposed in all of the Am–Am pairs at 4.34 Å and in all at 4.37 Å. The pairs that O bridges at over 140° are Am–O–Am at 4.34 Å (173°) and 4.37 Å (180°), all opposed.", "This is the lowest state found from eight collinear starts. The list's distances and energies, per Am, are from rougher runs with fewer k-points, on the structure relaxed from parallel spins. With the two compared states relaxed and with the full k-points, this state lies 61 meV per Am below parallel spins. The list leaves out further states, from −23 up."]}}